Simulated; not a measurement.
{"formula": "Sc2MgPd4Sn", "space_group": "R-3m", "property": "Bader charges", "method": {"name": "r²SCAN, with Bader's analysis of the density", "program": "our DFT code", "known_error": "In our tests on over 100 crystals, our DFT code's and VASP's mean charges of an element differed by 0.01 e in the median, and by about 0.3 e at most, in perchlorates, where our DFT code's match a calculation with all the electrons."}, "notes": ["Sites are numbered by element in the order of the structure's list, and are given only where an element's atoms differ by 0.05 e or more.", "A Bader charge is not an oxidation state: in a salt it's usually smaller, and in an alloy it also counts how the atoms share the space.", "Our own script averages the atoms' charges, and gives any maximum of the density on a bond between two like atoms of a non-metal or metalloid to those atoms.", "Electrons between the atoms, as in an electride, count as an atom's unless the density has a maximum there.", "The values leave out spin–orbit coupling."], "structure": {"cell": {"a": 4.583, "c": 22.628}, "sites": [["Sc", "6c", 0, 0, 0.25], ["Mg", "3a", 0, 0, 0], ["Pd", "6c", 0, 0, 0.1226], ["Pd", "6c", 0, 0, 0.3728], ["Sn", "3b", 0, 0, 0.5]], "relaxed_in": "r²SCAN", "starting_structure": "a calculated one from the Alexandria database"}, "values": {"mean_charges_e": {"Sc": 1.63, "Mg": 1.57, "Pd": -1.24, "Sn": 0.14}, "charges_of_unlike_sites_e": {"Pd1": -1.11, "Pd2": -1.38}, "mean_basin_volumes_Å3": {"Sc": 10.5, "Mg": 5.7, "Pd": 22.7, "Sn": 19.6}}, "ground_state": {"method": "r²SCAN", "program": "our DFT code", "energy_above_hull_meV_per_atom": 0, "magnetic_order": "none"}, "run_times": {"this_property": ["Our DFT code, r²SCAN single point with Bader charges (8 atoms, 864 k-points): 23 s on 4 vCPUs (AMD EPYC)."]}}